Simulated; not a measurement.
{"formula": "Pb0.857Cd0.143Se", "space_group": "Fm-3m", "property": "random alloy", "of": {"alloy": "Pb1-xCdxSe", "x": 0.143}, "method": {"name": "r²SCAN+rVV10 on a special quasirandom cell of 70 atoms, at 0 K and without the entropy of mixing; the gap is HSE06's without spin–orbit coupling, self-consistent on one k-point, plus what a dense mesh adds in the end members, and with degenerate band edges averaged", "program": "The DFT code, and icet 4.0 for the arrangement", "known_error": "In our tests on seven alloys with a gap and no moments, whose interaction parameters were between 0 and 0.25 eV, those lay 0.03 eV from measured or fitted values on average, usually above."}, "notes": ["The distances are means over each shared site's 6 nearest atoms.", "The formation energy is relative to fcc Pb, hcp Cd and trigonal Se.", "Our list of phases has no other structure of this formula, so none was compared."], "values": {"band_gap_eV": null, "end_members_gaps_in_this_structure_eV": {"PbSe": 0.72, "CdSe": 0.35}, "mixing_energy_meV_per_atom": 9.4, "interaction_parameter_eV_per_shared_site": 0.153, "formation_energy_eV_per_atom": -0.66, "density_g_per_cm3": 8.08, "volume_Å3_per_atom": 28.03, "volume_above_vegards_law_percent": 0.2, "mean_nearest_neighbour_distances_Å": {"Pb–Se": 3.06, "Cd–Se": 2.9}}, "structure": {"cell": {"a": 6.075}, "sites": [[{"Pb": 0.857, "Cd": 0.143}, "4a", 0, 0, 0], ["Se", "4b", 0.5, 0.5, 0.5]], "relaxed_in": "r²SCAN+rVV10", "starting_structure": "one between the relaxed PbSe and CdSe, both begun in the structure of PbSe, which is a measured one from the Crystallography Open Database"}, "ground_state": {"method": "r²SCAN+rVV10", "program": "dft", "energy_above_hull_meV_per_atom": 18}, "notes_on_the_results": {"notes": ["Its gap in HSE06 has no value. Taken as they stand, this cell's levels give 1.14 eV, but that is 0.5 eV above the line between the end members' gaps, and so small a cell probably lacks the clusters that would narrow it.", "Among measured and predicted phases the hull is of PbSe (Fm-3m) and CdSe (P6_3mc), and lies 9 meV per atom below the end members in this structure, from which the mixing energy is taken.", "The structure is the supercell's average, in PbSe's symmetry, and the atoms lie up to 0.24 Å from its sites. A learned potential took the relaxation's first steps, and DFT finished it."]}, "run_times": {"this_property": ["r²SCAN+rVV10 single point, 11 runs (2 atoms): from 2 s (6×6×6 k-mesh) to 8 s (11×11×11 k-mesh, spin-polarised, light settings) on 4 vCPUs, summing to 53 s.", "r²SCAN+rVV10 relaxation, 6 runs (2 atoms): from 3 s (9×9×9 k-mesh, 2 steps) to 17 s (9×9×9 k-mesh, 6 steps) on 4 vCPUs, summing to 62 s.", "r²SCAN+rVV10 relaxation (70 atoms, 2×2×2 k-mesh, 7 steps): 16 min on 16 vCPUs (AMD EPYC).", "r²SCAN+rVV10 single point with band energies, 7 runs (2 atoms): from 2 s (7×7×7 k-mesh, bands at 3 k-points) to 9 s (1,024 k-points, bands at 517 k-points) on 4 vCPUs (Intel Xeon), summing to 32 s.", "r²SCAN+rVV10 single point with band energies (70 atoms, 1 k-point, bands at 4 k-points): 3.5 min on 16 vCPUs (Intel Xeon).", "r²SCAN+rVV10+SOC single point with band energies, 3 runs (2 atoms): from 7 s (6×6×6 k-mesh, bands at 6 k-points) to 10 s (35 k-points, bands at 5 k-points) on 4 vCPUs, summing to 25 s.", "r²SCAN+rVV10+SOC single point with band energies (70 atoms, 1 k-point, bands at 1 k-point): 42 min on 16 vCPUs (Intel Xeon).", "The learned potential PET-MAD, first guess at the structure, which DFT may not use (2 atoms): 9 s on 4 vCPUs (AMD EPYC).", "The learned potential PET-MAD, relaxations of the shaken end members, with the choice of their supercell (70 atoms): 25 s on 4 vCPUs (Intel Xeon).", "HSE06 single point with band energies, 4 runs (2 atoms, bands at 5 k-points): from 11 s (7×7×7 k-mesh) to 46 s (6×6×6 k-mesh) on 16 vCPUs, summing to 86 s.", "icet and the learned potential PET-MAD, search for a special quasirandom structure, and its relaxation to start DFT from (70 atoms): 32 s on 4 vCPUs (Intel Xeon).", "HSE06 single point with unfolded bands (70 atoms, 1 k-point, bands at 1 k-point): 5.5 min on 32 vCPUs (AMD EPYC).", "Together these used 20 vCPU-hours.", "Of these, the runs added for a random alloy's supercell used 20 vCPU-hours.", "Its runs, timed or not, include those on its pure end members."]}}